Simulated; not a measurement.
{"property": "segregation of a dopant, solute or vacancy to a planar fault", "host": "Ag", "host_structure": "fcc", "fault": "coherent twin boundary on (1 1 1)", "guest": "Al on a site of Ag", "series": ["Guests on sites of Ag at the coherent twin boundary on (1 1 1) in fcc Ag"], "definition": "A segregation energy is that of the cell with the guest at a site, less that with it at the reference, 7.1 Å from the fault's middle. A negative one means that the fault binds the guest.", "method": "r²SCAN in VASP 6.6.1, with plane waves and PAW, in a fixed periodic cell of 168 sites, in which the faults lie 17 Å apart and the guest 10.1 Å from its images. The learned potential PET-MAD, which knows no charge, relaxed 12 starts, with the guest or its neighbours pushed off each site. r²SCAN relaxed every atom, from each ideal site, with no shake to break a start's symmetry. It took the PAW files Ag and Al, and our own optimiser moved the atoms. Any Bader charges are critic2's, on VASP's grid, and any moments are within the PAW spheres. The plane waves had a cutoff of 350 eV, with Gaussian smearing of 0.2 eV, and energies are taken to zero width. It was relaxed on 4×4×1 k-points, and its energy is on 6×6×2. Each final structure was run with and without spin, on the coarser mesh, and the lower state kept. PBEsol and RPBE repeated the main sites as single points on r²SCAN's structures, at 350 and 350 eV. The structures were scaled by 0.987 for PBEsol and 1.026 for RPBE, which brings the pure host to that functional's own volume. There is no spin–orbit coupling, and no vibration or temperature. Neighbours are listed out to 3.54 Å, or to 1.22 times the nearest one's distance if that is more. The clean fault's and the perfect crystal's values are from smaller cells, with their own meshes and cutoffs.", "known_errors": "No segregation energy has been checked directly. The changes that they imply in an intrinsic fault's energy missed their check against four measured alloys of Cu and Ag, with 5 to 10% of solute: all fell, as measured, but the median error was 75% (8 mJ/m²), and the three of Cu fell too far. Wider or longer cells, or denser k-meshes, moved the energies of ten substitutional solutes in nonmagnetic elemental metals by 0.005 eV (5%) on average, and at most by 0.02. Larger cells weren't tried in compounds. A search with three times the starts and no symmetry changed one of 13 cases drawn at random, none of them an interstitial, by over 0.01 eV. That was Ni in TiN, by 0.06, which can leave its site in several directions. A metal's expansion is an estimate, corrected by the finer mesh's stress and a guessed stiffness, and can differ by 0.05 Å from its relaxed structure's. Any checks and tests that are quoted were made in another program, our DFT code, on like cells. On six nonmagnetic solutes in metals, the two programs' segregation energies differed on average by 0.005 eV (6%) in r²SCAN, and 0.006 (9%) in PBEsol and RPBE.", "segregation_energy_on_the_site_nearest_the_fault's_middle_eV": {"r2SCAN": -0.02, "PBEsol": -0.027, "RPBE": -0.016}, "agreement": "The methods agree on the sign. They span 0.011, or 52% of their mean size.", "sites": [{"height_ang": 0.0, "segregation_energy_eV": {"r2SCAN": -0.02, "PBEsol": -0.027, "RPBE": -0.016}, "r2SCAN": {"without_the_guest": {"stacking": "hexagonal", "neighbours_ang": "6 Ag at 2.904, 6 Ag at 2.909"}, "neighbours_ang": "12 Ag at 2.873", "move_off_the_site_ang": 0.0, "bader_charge_e": 1.0, "segregation_on_the_coarser_mesh_eV": -0.014}}, {"height_ang": -2.38, "segregation_energy_eV": {"r2SCAN": 0.001, "PBEsol": -0.008, "RPBE": 0.001}, "r2SCAN": {"without_the_guest": {"stacking": "cubic", "neighbours_ang": "9 Ag at 2.904, 3 Ag at 2.909"}, "neighbours_ang": "12 Ag at 2.875", "move_off_the_site_ang": 0.0, "bader_charge_e": 1.0, "segregation_on_the_coarser_mesh_eV": 0.005}}, {"height_ang": -4.75, "segregation_energy_eV": {"r2SCAN": 0.0}, "r2SCAN": {"without_the_guest": {"stacking": "cubic", "neighbours_ang": "12 Ag at 2.905"}, "neighbours_ang": "12 Ag at 2.874", "move_off_the_site_ang": 0.0, "bader_charge_e": 1.0, "segregation_on_the_coarser_mesh_eV": 0.003}}, {"height_ang": -7.12, "role": "the reference", "stands_at_eV": 0.0, "r2SCAN": {"without_the_guest": {"stacking": "cubic", "neighbours_ang": "12 Ag at 2.905"}, "neighbours_ang": "12 Ag at 2.874", "move_off_the_site_ang": 0.0, "bader_charge_e": 1.0}}], "clean_fault_r2SCAN": {"energy_mJ_per_m2": 9.3, "expansion_along_the_normal_ang": 0.01, "volume_for_each_site_ang3": 17.33}, "perfect_crystal_r2SCAN": {"space_group": "Fm-3m (225)", "unstrained_cell_to_which_the_indices_refer": {"a_ang": 4.106, "b_ang": 4.106, "c_ang": 4.106, "alpha": 90.0, "beta": 90.0, "gamma": 90.0}, "bulk_modulus_at_fixed_shape_and_sites_GPa": 103}, "structures_r2SCAN": {"about": "The atoms are those nearest the guest, in Å from it, with z along the fault's normal.", "cell_ang": [[8.711, -5.029, 0.0], [0.0, 10.058, 0.0], [0.0, 0.0, 33.229]], "at_a_height_of_0.0_ang": ["Al 0.000 0.000 0.000", "Ag 1.436 0.829 -2.344", "Ag 1.436 0.829 2.344", "Ag 0.000 -1.658 -2.344", "Ag 0.000 -1.658 2.344", "Ag -1.436 0.829 -2.344", "Ag -1.436 0.829 2.344", "Ag 1.433 2.491 0.000", "Ag 2.874 -0.005 0.000", "Ag -1.441 -2.487 0.000", "Ag 1.441 -2.487 0.000", "Ag -2.874 -0.005 0.000", "Ag -1.433 2.491 0.000", "Ag -2.913 -1.682 -2.380", "Ag -2.913 -1.682 2.380", "Ag 2.913 -1.682 -2.380", "Ag 2.913 -1.682 2.380", "Ag 0.000 3.364 -2.380", "Ag 0.000 3.364 2.380", "Ag 4.351 2.512 0.000", "Ag 0.000 -5.024 0.000", "Ag -4.351 2.512 0.000", "Ag -1.450 -0.837 -4.738", "Ag -1.450 -0.837 4.738", "Ag 1.450 -0.837 -4.738", "Ag 1.450 -0.837 4.738", "Ag 0.000 1.674 -4.738", "Ag 0.000 1.674 4.738", "Ag 2.899 3.351 -2.372", "Ag 2.899 3.351 2.372"], "at_the_reference": ["Al 0.000 0.000 0.000", "Ag 1.436 0.829 -2.346", "Ag 0.000 -1.658 -2.346", "Ag -1.436 0.829 -2.346", "Ag -1.436 -0.829 2.347", "Ag 1.436 -0.829 2.347", "Ag 0.000 1.658 2.347", "Ag 1.437 2.490 0.000", "Ag 2.875 0.000 0.000", "Ag -1.437 -2.490 0.000", "Ag 1.437 -2.490 0.000", "Ag -2.875 0.000 0.000", "Ag -1.437 2.490 0.000", "Ag -2.912 -1.681 -2.377", "Ag 2.912 -1.681 -2.377", "Ag 0.000 3.362 -2.377", "Ag 2.912 1.681 2.379", "Ag 0.000 -3.362 2.379", "Ag -2.912 1.681 2.379", "Ag 2.899 3.350 -2.367", "Ag 4.351 0.836 -2.367", "Ag -1.452 -4.186 -2.367", "Ag 1.452 -4.186 -2.367", "Ag -4.351 0.836 -2.367", "Ag -2.899 3.350 -2.367", "Ag -4.351 -0.836 2.368", "Ag -2.900 -3.350 2.368", "Ag 2.900 -3.350 2.368", "Ag 4.351 -0.836 2.368", "Ag -1.452 4.186 2.368"]}, "run_times": ["r²SCAN relaxation of the perfect crystal, in VASP (1 atoms): 360 s on 16 vCPUs (AMD EPYC).", "r²SCAN relaxation of a fault, with single points of it and of the perfect crystal, in VASP (14 atoms): 1,988 s on 32 vCPUs (AMD EPYC).", "a search of a guest's sites and forms on the learned potential PET-MAD (168 atoms): 51 s on 16 vCPUs (AMD EPYC).", "r²SCAN runs of the wide cell without a guest, in VASP, 2 runs (168 atoms): 3,509 to 20,328 s each on 32 vCPUs (AMD EPYC, Intel Xeon).", "r²SCAN relaxation and single point of a guest at one site, in VASP, 4 runs (168 atoms): 7,498 to 15,653 s each on 32 vCPUs (AMD EPYC, Intel Xeon).", "PBEsol search for the perfect crystal's volume, in VASP (1 atoms): 79 s on 16 vCPUs (AMD EPYC).", "PBEsol single points on r²SCAN's structures, in VASP, 3 runs (168 atoms): 4,805 to 8,625 s each on 32 vCPUs (AMD EPYC, Intel Xeon).", "RPBE search for the perfect crystal's volume, in VASP (1 atoms): 108 s on 16 vCPUs (AMD EPYC).", "RPBE single points on r²SCAN's structures, in VASP, 3 runs (168 atoms): 5,767 to 7,455 s each on 32 vCPUs (AMD EPYC, Intel Xeon)."]}